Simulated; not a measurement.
{"formula": "SrFeF5", "space_group": "P2_1/c", "property": "surface energy and band edges", "of": {"face": "(0 0 1)", "termination": "F, with F at 0.20 Å and F at 0.54 Å beneath it as cut"}, "method": {"name": "r²SCAN+U (U = 2.5 eV on Fe) on a slab, with HSE06 for the band edges that are marked so", "program": "dft", "known_error": "Magnets with a gap are untested, and on ten faces of other crystals ionisation energies were on average 0.8 eV too low in r²SCAN and 0.4 eV off in HSE06, and up to 1.7 and 1.1 too low. No slab in those tests had a U."}, "notes": ["The slab was started in the crystal's magnetic order, and no other was tried at the face.", "The band edges are the crystal's own, and leave out the face's states in the gap.", "The moments are sizes, for each element's outermost atoms, however deep those lie. Each is within a sphere whose radius is about 0.4 of its atom's shortest bond, so a change in that bond at the face changes the value by that alone.", "The cut breaks 7.8 Sr–F (2.50 to 2.58 Å) and 3.9 Fe–F (2.00 Å) bonds per nm², for the two new faces together.", "With a U, the d or f electrons at a face may have several states, and no other was sought.", "The slab is bare and stoichiometric. A learned potential (PET-OMat) chose its cut and starting positions, from which r²SCAN+U relaxed it, with its middle held. A reconstruction may have been missed.", "The remaining notes are on the crystal's structure and ground state.", "In our tests on five chlorides and bromides, the gap in r²SCAN with a U was up to 1.5 eV too narrow. We have tested no fluoride, whose gap may be several eV too narrow.", "r²SCAN+U can choose the wrong magnetic order, or give one to a crystal that really has none."], "caution": "Some of these results are doubtful; see the notes after them.", "values": {"surface_energy_J_per_m2": 0.48, "ionisation_energy_eV": 9.11, "electron_affinity_eV": 5.15, "ionisation_energy_hse06_eV": 10.08, "electron_affinity_hse06_eV": 4.78, "gap_at_face_eV": 3.16, "filled_surface_states_above_valence_top_eV": 0.66, "empty_surface_states_below_conduction_bottom_eV": 0.14, "tensile_surface_stress_averaged_over_directions_N_per_m": 0.6, "outer_atoms_move_out_from_slab_middle_A": {"F": -0.01}, "moment_within_spheres_of_topmost_atoms_μB": {"Fe": 3.91}, "their_moment_within_spheres_in_the_crystal_μB": {"Fe": 4.04}}, "structure": {"cell": {"a": 7.048, "b": 7.271, "c": 14.697, "beta": 95.29}, "sites": [["Sr", "4e", 0.0003, 0.1526, 0.1381], ["Sr", "4e", 0.3095, 0.1555, 0.4134], ["Fe", "4e", 0.1893, 0.6829, 0.1247], ["Fe", "4e", 0.4933, 0.6186, 0.3384], ["F", "4e", 0.0036, 0.0117, 0.6081], ["F", "4e", 0.0288, 0.6912, 0.7062], ["F", "4e", 0.0412, 0.6755, 0.5338], ["F", "4e", 0.304, 0.0029, 0.9048], ["F", "4e", 0.3133, 0.1614, 0.2432], ["F", "4e", 0.3167, 0.197, 0.0685], ["F", "4e", 0.3167, 0.5526, 0.2291], ["F", "4e", 0.3428, 0.6687, 0.8499], ["F", "4e", 0.3493, 0.5782, 0.0405], ["F", "4e", 0.3927, 0.6348, 0.6464]], "relaxed_in": "r²SCAN+U (U = 2.5 eV on Fe)", "starting_structure": "a measured one from the Crystallography Open Database", "slab": {"atoms": 112, "thickness_A": 29.3, "surface_cell": {"a": 7.05, "b": 7.27, "gamma": 90.0}}}, "ground_state": {"method": "r²SCAN+U", "program": "dft", "energy_above_hull_meV_per_atom": 0, "magnetic_order": "antiferromagnetic"}, "notes_on_the_results": {"notes": ["Relaxing moves F atoms by up to 1.1 Å, so the values are of a face that has rearranged, and may no longer end as it was cut.", "The surface stress isn't converged with thickness: a thinner slab gives 0.3 N/m.", "Another cut of this face gives 0.38 J/m²."]}, "run_times": {"this_property": ["The learned potential PET-OMat, first guess at the structure, which DFT may not use (56 atoms): 14 s on 4 vCPUs (AMD EPYC).", "The learned potential PET-OMat, screening and relaxations of candidate slabs, 6 runs: from 13 s (at most 96 atoms) to 33 min (at most 200 atoms, 14 faces) on 16 vCPUs (AMD EPYC), summing to 45 min.", "r²SCAN+U relaxation in a fixed cell, 7 runs (spin-polarised, cell with vacuum): from 82 s (56 atoms, 9 k-points, 6 steps) to 8.2 min (168 atoms, 6 k-points, 5 steps) on 16 vCPUs (AMD EPYC), summing to 25 min.", "r²SCAN+U single point, 13 runs (spin-polarised): from 21 s (56 atoms, 4 k-points, cell with vacuum) to 4.5 min (168 atoms, 6 k-points, cell with vacuum) on 16 vCPUs (AMD EPYC), summing to 19 min.", "r²SCAN+U single point with band energies, 5 runs (spin-polarised): from 19 s (56 atoms, 8 k-points, bands at 1 k-point) to 13 min (168 atoms, 6 k-points, bands at 17 k-points, cell with vacuum) on 16 vCPUs (AMD EPYC), summing to 24 min.", "HSE06 single point with band energies (56 atoms, 8 k-points, bands at 1 k-point, spin-polarised): 80 s on 32 vCPUs (AMD EPYC).", "HSE06 single point, 3 runs (spin-polarised, cell with vacuum): from 1.8 min (56 atoms, 4 k-points) to 4.4 min (112 atoms, 2 k-points) on 16 vCPUs (AMD EPYC), summing to 8.1 min.", "Together these used 33 vCPU-hours.", "These runs were for 4 cuts of its faces together."]}}